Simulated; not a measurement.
{"formula": "Pd5In", "space_group": "C2/m", "property": "relaxed structure and formation energy", "method": {"name": "r²SCAN", "program": "dft", "known_error": "On alloys and other crystals with few anions or none in our tests, it missed measured formation enthalpies by 0.05 eV per atom and volumes by 1.5% on average. Its competing phases and elements may have used any of our builds. Put on one zero, their energies agreed within 0.13 meV per atom in nine of ten, but about one magnetic run in fifty ended in another state."}, "notes": ["A learned potential took the relaxation's first steps, and DFT finished it. No distortion of lower symmetry was looked for, except any that an order of spins or orbitals brings, so the crystal may be unstable against one.", "The hull is built from a list of measured and predicted phases of these elements, in the same method. Most of those were relaxed by a learned potential and then loosely by DFT, which in a few left the potential's cell as it was.", "In our tests the cohesive energies of 22 transition metals missed by 0.4 eV per atom on average, and a compound carries its elements' errors in proportion.", "The states at the Fermi level are averaged over about 0.1 eV.", "A label such as Pd1 counts that element's sites, in the structure's order.", "The formation energy is relative to fcc Pd (ferromagnetic in r²SCAN, unlike the real metal; the moments lower that metal by about 10 meV per Pd atom) and tetragonal In."], "structure": {"cell": {"a": 8.862, "b": 3.974, "c": 5.614, "beta": 108.82}, "sites": [["Pd", "2a", 0, 0, 0], ["Pd", "4i", 0.3316, 0, 0.1657], ["Pd", "4i", 0.3345, 0, 0.6701], ["In", "2c", 0, 0, 0.5]], "relaxed_in": "r²SCAN", "before_relaxation": {"source": "a calculated one from the Alexandria database", "space_group": "C2/m", "cell": {"a": 8.901, "b": 4.032, "c": 5.656, "beta": 108.13}, "sites": [["Pd", "2a", 0, 0, 0], ["Pd", "4i", 0.3315, 0, 0.1645], ["Pd", "4i", 0.3342, 0, 0.6695], ["In", "2c", 0, 0, 0.5]]}}, "values": {"formation_energy_eV_per_atom": -0.341, "energy_above_hull_meV_per_atom": 4, "cohesive_energy_eV_per_atom": 4.16, "band_gap_eV": 0.0, "states_at_fermi_level_per_eV_per_atom": 0.69, "unenhanced_sommerfeld_coefficient_mJ_per_K2_per_mol_of_atoms": 1.63, "density_g_per_cm3": 11.48, "volume_Å3_per_atom": 15.6, "magnetic_order": "none", "dimensions_of_bonding": 3, "is_polar": false, "nearest_neighbours_Å": {"Pd–Pd": 2.78, "Pd–In": 2.81}, "neighbours": {"Pd1": "10 Pd (2 at 2.78, 4 at 2.79 and 4 at 2.82 Å) and 2 In at 2.81 Å [cuboctahedron]", "Pd2": "10 Pd at 2.78 to 2.82 Å and 2 In at 2.81 Å [cuboctahedron]", "Pd3": "9 Pd at 2.79 to 2.83 Å and 3 In at 2.81 Å [cuboctahedron]", "In": "12 Pd at 2.81 Å [cuboctahedron]"}, "shortest_distances_of_other_pairs_Å": {"In–In": 3.97}, "lowest_mixture_of_other_formulas": [{"formula": "Pd4In", "space_group": "I4/m", "share_of_atoms": 0.625, "formation_energy_eV_per_atom": -0.414, "structure_is_from": "our own calculations"}, {"formula": "Pd8In", "space_group": "I4/mmm", "share_of_atoms": 0.375, "formation_energy_eV_per_atom": -0.231, "structure_is_from": "Alexandria"}], "energy_above_that_mixture_meV_per_atom": 4}, "notes_on_the_results": {"notes": ["Another structure of this formula, one from Alexandria in space group Cmmm, lies 1 meV per atom below the crystal, which counts as a tie, and has nearly the same volume.", "No lower state came from starting with parallel spins."]}, "run_times": {"relaxation_and_ground_state": ["The learned potential PET-MAD, first guess at the structure, which DFT may not use (6 atoms): 10 s on 4 vCPUs (Intel Xeon).", "r²SCAN single point, 5 runs (6 atoms): from 9 s (405 k-points, light settings) to 23 s (405 k-points, spin-polarised, light settings) on 4 vCPUs, summing to 87 s.", "r²SCAN relaxation (6 atoms, 450 k-points, 6 steps): 7 s on 16 vCPUs (AMD EPYC).", "r²SCAN single point with band energies (6 atoms, 480 k-points, bands at 598 k-points): 18 s on 16 vCPUs (AMD EPYC).", "Together these used 13 vCPU-minutes."]}}